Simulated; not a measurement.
{"formula": "La3In", "space_group": "I4/mmm", "property": "plasma frequency and Fermi velocity", "method": {"name": "r²SCAN", "program": "The DFT code and BoltzTraP2 26.3.1", "known_error": "In our tests on 28 metals, its plasma frequencies missed the measured ones by 13% in the median and were mostly too high, most of all in the magnets Fe and FeSn, at 1.7 and 2.6 times the measured."}, "notes": ["BoltzTraP2 interpolated the bands from 153 irreducible k-points. The sums over the Fermi surface are at 300 K, without spin–orbit coupling. The plasma frequency is Drude's, unscreened. All electrons are taken to have one mean free path λ, which isn't calculated. Correlations that make electrons heavier are left out.", "These are the figures of the magnetic order that is given, and can change much with that order."], "caution": "The crystal's structure or ground state is in some doubt; see the notes after the results.", "structure": {"cell": {"a": 4.992, "c": 10.44}, "sites": [["La", "2a", 0, 0, 0], ["La", "4d", 0, 0.5, 0.25], ["In", "2b", 0, 0, 0.5]], "relaxed_in": "r²SCAN", "starting_structure": "a calculated one from the Alexandria database"}, "values": {"plasma_frequency_eV": 3.76, "rms_fermi_velocity_1e5_m_per_s": 3.66, "resistivity_times_mean_free_path_1e-16_ohm_m2": 14.1, "lowest_plasma_frequency_eV": 3.66, "highest_plasma_frequency_eV": 3.8, "resistivity_times_mean_free_path_along_best_axis_1e-16_ohm_m2": 13.8, "resistivity_times_mean_free_path_along_worst_axis_1e-16_ohm_m2": 14.6, "spin_polarisation_of_current_percent": 9}, "ground_state": {"method": "r²SCAN", "program": "dft", "energy_above_hull_meV_per_atom": 25, "magnetic_order": "ferromagnetic", "kind_of_order_is_decided_in_this_method": false}, "notes_on_the_results": {"notes": ["The plasma frequency is 3.80 eV in the ab plane and 3.66 along c, with a root mean square of 3.76.", "The resistivity times λ is 13.8 × 10⁻¹⁶ Ω m² in the ab plane and 14.6 along c, with a harmonic mean of 14.1.", "The mean plasma frequency is 2.77 eV for the majority spin and 2.53 eV for the minority spin, which add in squares. In these sums the two spins have 0.80 and 0.51 states per eV and atom, with root-mean-square velocities of 3.46 and 3.94 × 10⁵ m/s. With one relaxation time, the current's spin polarisation is 9%, in favour of the majority spin.", "The remaining notes are on the crystal's structure and ground state.", "The crystal lies 25 meV per atom above another structure of this formula, one built by analogy with a form of Pr₃In, in space group P6_3/mmc.", "Another structure of this formula, a measured one (COD 1538828) in space group Pm-3m, lies 19 meV per atom below the crystal.", "The magnetic order is undecided, since the lowest states are too close to rank with confidence. DFT often gives a metal weak moments that the real one lacks, so this one's may not be real."]}, "run_times": {"this_property": ["r²SCAN single point with band energies, 3 runs (4 atoms, 1,600 k-points, spin-polarised): from 16 s (bands at 153 k-points) to 46 s (bands at 320 k-points) on 16 vCPUs (Intel Xeon), summing to 82 s.", "BoltzTraP2, band interpolation and Boltzmann transport, 2 runs (4 atoms, 11 bands): 7 s (153 irreducible k-points) and 8 s (66 irreducible k-points) on 4 vCPUs (AMD EPYC).", "Together these used 23 vCPU-minutes."]}}